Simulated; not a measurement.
{"formula": "NiMn4O8", "space_group": "C2/m", "property": "lattice thermal conductivity", "of": {"temperature_K": 600}, "method": {"name": "the phonons' Boltzmann equation with three-phonon, four-phonon and isotope scattering but none by spins, and wave-like tunnelling between branches, on forces from r²SCAN+U", "program": "The DFT code, phono3py 4.13 and FourPhonon 1.3, with our own scripts for the force constants", "known_error": "In our test of r²SCAN near 300 K on 44 crystals that are bonded in three dimensions, it lay typically 13% above single crystals' measured values and 50% above polycrystals', and one in ten was off by a factor of 2. None of those was a metal or a magnet, or held hydrogen."}, "notes": ["The crystal is taken as perfectly ordered, and any mixing of its elements on one kind of site, as in a solid solution, would usually lower the conductivity, and greatly if their masses differ widely.", "The conductivity is a mean over directions, for the perfect lattice as it is at 0 K, whether or not that survives to this temperature.", "The force constants were fitted to the forces in 108 randomly displaced supercells, with Born charges found by perturbation theory with PBEsol+U, on the crystal as relaxed in that, with a U of 3.9 eV on Mn and 6.2 eV on Ni.", "The forces are those of the ferrimagnetic state that was calculated, at 0 K. Heat that the spins carry is left out, and so is their scattering of phonons. That scattering would lower the lattice's part, above all where the spins are disordered. In our test at 300 K, MnF₂, MnO and MnTe, and NiO and Fe₂O₃ with a U, came out at 0.7 to 1.4 times their measured conductivities, but Cr₂O₃ at 3.4 times.", "The strongest bonds set the cubic forces' share, which says little of a loosely held atom.", "The carriers' medians are weighted by the heat that each mode carries, and that of the free path needn't be the product of the other two. These medians follow whichever modes still carry the heat, so more scattering can raise them.", "The carriers' speed along a direction is only its part that way, and the figures that name no direction are of the mean.", "Branches are counted from the lowest at each wavevector.", "The phonons' mesh has 630 wavevectors, and a listed mode's share of the heat is that of all its equivalent wavevectors together. The modes nearest Γ also stand for the longer waves that the mesh misses, so their shares, and those of the lowest frequencies, depend on the mesh.", "Tunnelling between branches is in the conductivity, and is left out of the shares of the heat and of the medians.", "An element's sites are numbered in the order in which the structure lists them.", "The heat capacity and the diffusivity too are the vibrations' alone.", "Wavevectors q are in the reciprocal axes of the conventional cell.", "The remaining notes are on the crystal's structure and ground state.", "In our tests on oxides, the gap in r²SCAN with a U missed measured ones by 0.5 eV on average, and was about as often too wide as too narrow.", "r²SCAN+U can choose the wrong magnetic order, or give one to a crystal that really has none."], "caution": "The crystal's structure or ground state is in some doubt; see the notes after the results.", "values": {"conductivity_W_per_m_K": 6.8, "conductivity_by_axis_W_per_m_K": {"a": 3.0, "b": 12, "c": 4.2}, "principal_conductivities_W_per_m_K": [2.9, 5.6, 12], "isotopically_pure_conductivity_W_per_m_K": 6.8, "conductivity_in_100_nm_grains_W_per_m_K": 5.3, "conductivity_by_axis_within_one_100_nm_grain_W_per_m_K": {"a": 2.2, "b": 9.4, "c": 3.2}, "frequency_below_which_heat_is_carried_in_100_nm_grains_cm-1": {"50%": 110, "90%": 357}, "percent_of_heat_by_the_lowest_three_branches_in_100_nm_grains": 57, "lattice_thermal_diffusivity_mm2_per_s": 2.0, "isochoric_heat_capacity_MJ_per_m3_K": 3.38, "heat_carriers": {"median_free_path_nm": 16, "median_speed_km_per_s": 4.0, "median_lifetime_ps": 3.7, "percent_of_heat_capacity_that_carries_half_the_heat": 1.2}, "heat_carriers_along_the_best_direction": {"median_speed_km_per_s": 3.9, "median_lifetime_ps": 2.9, "percent_of_heat_capacity_that_carries_half_the_heat": 1.1}, "heat_carriers_along_the_worst_direction": {"median_speed_km_per_s": 2.4, "median_lifetime_ps": 7.6, "percent_of_heat_capacity_that_carries_half_the_heat": 0.27}, "frequency_below_which_heat_is_carried_cm-1": {"50%": 86, "90%": 332}, "percent_of_heat_by_frequency_cm-1": {"0 to 50": 20, "50 to 100": 37, "100 to 150": 13, "150 to 200": 5, "200 to 250": 7, "250 to 300": 5, "300 to 350": 4, "350 to 400": 3, "400 to 450": 1, "over 450": 5}, "percent_of_heat_by_branch": {"1": 18, "2": 26, "3": 22, "4": 4, "5": 2, "6": 1, "7 to 39": 27}, "modes_that_carry_the_most_heat": [{"branch": 3, "at": "q = (0, 1/9, 0)", "equivalent_wavevectors": 2, "frequency_cm-1": 57, "speed_km_per_s": 8.6, "lifetime_ps": 26, "percent_of_heat": 4.4}, {"branch": 3, "at": "q = (1/5, 1/9, −1/7)", "equivalent_wavevectors": 4, "frequency_cm-1": 66, "speed_km_per_s": 7.8, "lifetime_ps": 12, "percent_of_heat": 3.3}, {"branch": 3, "at": "q = (1/5, 1/9, 0)", "equivalent_wavevectors": 4, "frequency_cm-1": 73, "speed_km_per_s": 7.5, "lifetime_ps": 9.7, "percent_of_heat": 2.6}, {"branch": 2, "at": "q = (0, 1/9, 0)", "equivalent_wavevectors": 2, "frequency_cm-1": 30, "speed_km_per_s": 4.6, "lifetime_ps": 48, "percent_of_heat": 2.3}, {"branch": 2, "at": "q = (0, 0, 1/7)", "equivalent_wavevectors": 2, "frequency_cm-1": 41, "speed_km_per_s": 4.5, "lifetime_ps": 29, "percent_of_heat": 1.7}, {"branch": 2, "at": "q = (1/5, 0, −1/7)", "equivalent_wavevectors": 2, "frequency_cm-1": 28, "speed_km_per_s": 4.9, "lifetime_ps": 26, "percent_of_heat": 1.7}, {"branch": 3, "at": "q = (0, 1/9, 1/7)", "equivalent_wavevectors": 4, "frequency_cm-1": 81, "speed_km_per_s": 7.1, "lifetime_ps": 7.0, "percent_of_heat": 1.7}, {"branch": 1, "at": "q = (1/5, 1/9, 0)", "equivalent_wavevectors": 4, "frequency_cm-1": 40, "speed_km_per_s": 3.9, "lifetime_ps": 20, "percent_of_heat": 1.4}], "heat_capacity_weighted_anharmonic_linewidth_percent_of_frequency": 2.5, "cubic_forces_at_classical_thermal_displacements_percent_of_harmonic": 19, "four_phonon_percent_of_heat_carrying_phonons_scattering": 11, "tunnelling_percent_of_conductivity": 9}, "structure": {"cell": {"a": 9.719, "b": 5.674, "c": 6.759, "beta": 128.57}, "sites": [["Ni", "2a", 0, 0, 0], ["Mn", "4h", 0, 0.2521, 0.5], ["Mn", "4i", 0.2714, 0, 0.0047], ["O", "4i", 0.0196, 0, 0.7073], ["O", "4i", 0.4997, 0, 0.6912], ["O", "8j", 0.2074, 0.2308, 0.1422]], "relaxed_in": "r²SCAN+U (U = 2.4 eV on Ni and 1.7 eV on Mn)", "starting_structure": "a calculated one from the Alexandria database"}, "ground_state": {"method": "r²SCAN+U", "program": "dft", "energy_above_hull_meV_per_atom": 61, "magnetic_order": "ferrimagnetic"}, "notes_on_the_results": {"notes": ["The direction of the lowest principal value lies 6° from a.", "The conductivity would be 13% higher without four-phonon scattering, and unchanged in the relaxation-time approximation.", "Our own correction for the longest sound waves, which phono3py's mesh samples poorly, gives 11% of the conductivity.", "The grains' walls are taken to scatter every phonon. The conductivity in grains includes 0.64 W/(m K) of tunnelling, which was calculated again with the walls' scattering added to the modes' widths. The values by axis within one grain include tunnelling.", "Tunnelling isn't calculated again for the mean values without four-phonon scattering and with one isotope of each element, but is held at 0.64 W/(m K).", "By the fitted force constants, the lowest optical mode at Γ is 124 cm⁻¹, moving the atoms mostly along a, with 99% of its kinetic energy on Mn (97% on Mn1); and the lowest mode of the waves that double the cell, at q = (1, 0, 1/2), is 58 cm⁻¹, with 69% of its kinetic energy on Mn (35% on Mn2 and 35% on Mn1) and 31% on O (14% on O3). A mode can be low because its atoms are heavy, so these shares needn't show which atom is held most loosely.", "A separate calculation of its harmonic spectrum, by frozen waves, found no imaginary mode at its own wavevectors.", "The remaining notes are on the crystal's structure and ground state.", "Learned potentials relaxed some other structures of this formula and put them higher, and DFT didn't calculate them, so one may still be lower."]}, "run_times": {"this_property": ["Drawing of randomly displaced supercells: 2 s on 4 vCPUs (AMD EPYC).", "r²SCAN+U single point, 112 runs (spin-polarised): from 16 s (39 atoms, 12 k-points) to 2.5 min (65 atoms, 32 k-points) on 16 vCPUs, summing to 63 min.", "PBEsol+U single point, 4 runs (13 atoms, spin-polarised): from 8 s (45 k-points, light settings) to 14 s (4×4×4 k-mesh) on 4 vCPUs (AMD EPYC), summing to 46 s.", "PBEsol+U single point (13 atoms, 294 k-points, spin-polarised): 11 s on 16 vCPUs (AMD EPYC).", "PBEsol+U search for the lowest filling of the orbitals, 2 runs (13 atoms, 18 k-points, spin-polarised, light settings): 7 to 13 s each on 4 vCPUs (AMD EPYC).", "PBEsol+U relaxation (13 atoms, 4×4×4 k-mesh, spin-polarised, 6 steps): 13 s on 16 vCPUs (AMD EPYC).", "PBEsol+U single point with band energies, 3 runs (13 atoms, 294 k-points, spin-polarised): from 11 s (bands at 15 k-points) to 16 s (bands at 109 k-points) on 16 vCPUs (AMD EPYC), summing to 40 s.", "PBEsol+U DFPT permittivity and Born charges with their ground state (13 atoms, 160 k-points, further k-points of its own for the field's response, spin-polarised): 50 s on 16 vCPUs (AMD EPYC).", "phono3py and FourPhonon, phonon Boltzmann transport with three-phonon scattering and randomly sampled four-phonon processes, after a fit of force constants to given forces (13 atoms, 630 three-phonon q-points): 7.2 min on 16 vCPUs (Intel Xeon).", "Together these used 19 vCPU-hours."]}}